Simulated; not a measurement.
{"formula": "CaCoP2O7", "space_group": "P-1", "property": "dielectric response", "method": {"name": "r²SCAN+U (U = 2.3 eV on Co) finite displacements for the vibrations and the Born charges, by forces and Berry phases, and HSE06 perturbation theory for the electronic permittivity, at 0 K, in its magnetic order", "program": "dft", "known_error": "In our tests of this method on magnetic insulators in which HSE06 gave a value, most of them with a U, the electronic permittivity was typically 5% from the measured one (12 crystals, whose mean errors reached 10%), and the static one typically 7% (15, many measured at room temperature, whose mean errors reached 21%)."}, "notes": ["Perturbation theory here doesn't take r²SCAN with spin, so the electronic permittivity is HSE06's, on the same structure.", "The indices and the reflectance, at normal incidence, hold well below the gap and above the vibrations, and the polarisability is by Clausius and Mossotti's relation. A single permittivity is a mean over directions, and the single index and the reflectance follow from the mean electronic permittivity. The principal indices are listed lowest first, and the birefringence is their spread.", "Tensors have x along a and y in the plane of a and b, and a Born tensor is that of the atom at its site's listed position, with a row for each direction of the field. An element's sites are numbered in the structure's order.", "The listed frequencies are harmonic, at Γ and transverse, with each degenerate set given once. Stability away from Γ wasn't calculated.", "The remaining notes are on the crystal's structure and ground state.", "A crystal with this formula and space group has been made, but this one began from another, predicted structure, and needn't have the same arrangement of atoms.", "In our tests on oxides, the gap in r²SCAN with a U missed measured ones by 0.5 eV on average, and was about as often too wide as too narrow.", "r²SCAN+U can choose the wrong magnetic order, or give one to a crystal that really has none."], "structure": {"cell": {"a": 6.565, "b": 6.462, "c": 6.544, "alpha": 83.16, "beta": 65.98, "gamma": 87.56}, "sites": [["Ca", "2i", 0.1914, 0.3694, 0.2634], ["Co", "2i", 0.225, 0.8505, 0.9001], ["P", "2i", 0.2544, 0.3585, 0.7666], ["P", "2i", 0.3252, 0.8729, 0.3617], ["O", "2i", 0.1326, 0.1777, 0.9474], ["O", "2i", 0.1383, 0.4383, 0.6179], ["O", "2i", 0.1509, 0.8786, 0.6008], ["O", "2i", 0.2565, 0.7643, 0.2071], ["O", "2i", 0.3025, 0.5268, 0.8869], ["O", "2i", 0.4328, 0.0857, 0.2514], ["O", "2i", 0.482, 0.27, 0.6009]], "relaxed_in": "r²SCAN+U (U = 2.3 eV on Co)", "starting_structure": "a calculated one from the Open Quantum Materials Database"}, "values": {"static_permittivity": 8.72, "electronic_permittivity": 2.86, "ionic_permittivity": 5.87, "refractive_index": 1.69, "principal_refractive_indices": [1.683, 1.689, 1.7], "birefringence": 0.017, "reflectance_below_the_gap": 0.066, "electronic_polarisability_Å3_per_formula_unit": 11.5, "static_permittivity_tensor": [[9.55, 1.96, -0.6], [1.96, 8.64, 0.09], [-0.6, 0.09, 7.98]], "electronic_permittivity_tensor": [[2.83, 0, 0.01], [0, 2.85, 0], [0.01, 0, 2.89]], "born_charges_e": [{"site": "Ca", "mean": 2.52, "tensor": [[2.49, -0.05, 0.12], [-0.17, 2.52, 0.06], [0.1, 0.01, 2.56]]}, {"site": "Co", "mean": 2.39, "tensor": [[2.38, 0.01, 0.01], [0.16, 2.31, 0.05], [0, 0, 2.48]]}, {"site": "P1", "mean": 3.57, "tensor": [[3.51, -0.08, -0.3], [-0.03, 3.71, 0.11], [0.24, -0.17, 3.49]]}, {"site": "P2", "mean": 3.59, "tensor": [[3.51, 0.13, 0.17], [-0.06, 3.57, -0.18], [-0.3, 0.3, 3.68]]}, {"site": "O1", "mean": -1.76, "tensor": [[-1.54, -0.21, 0.44], [-0.19, -2.01, 0.37], [0.33, 0.35, -1.72]]}, {"site": "O2", "mean": -1.7, "tensor": [[-1.93, 0.27, -0.51], [0.33, -1.36, 0.1], [-0.55, 0.11, -1.82]]}, {"site": "O3", "mean": -1.68, "tensor": [[-1.43, -0.05, 0.2], [-0.07, -1.17, -0.09], [0.18, -0.07, -2.46]]}, {"site": "O4", "mean": -1.69, "tensor": [[-1.65, -0.47, -0.69], [-0.27, -1.54, -0.2], [-0.55, -0.31, -1.87]]}, {"site": "O5", "mean": -1.72, "tensor": [[-1.3, -0.29, -0.18], [-0.33, -2.27, -0.38], [-0.25, -0.26, -1.6]]}, {"site": "O6", "mean": -1.71, "tensor": [[-1.65, -0.18, 0.26], [-0.3, -2.08, 0.46], [0.36, 0.3, -1.38]]}, {"site": "O7", "mean": -1.81, "tensor": [[-2.4, 0.92, 0.47], [0.93, -1.68, -0.3], [0.43, -0.26, -1.37]]}], "infrared_active_frequencies_cm-1": [111, 124, 167, 175, 193, 204, 211, 236, 246, 265, 268, 309, 358, 368, 414, 438, 488, 534, 538, 541, 556, 609, 736, 931, 998, 1035, 1052, 1106, 1130, 1169], "permittivity_that_each_adds": [0.55, 1.12, 0.21, 0.49, 0.59, 0.23, 0.07, 0.55, 0.36, 0.08, 0.07, 0.31, 0.02, 0.02, 0.05, 0.02, 0.07, 0.26, 0.08, 0.04, 0.07, 0.01, 0.03, 0.11, 0.08, 0.08, 0.1, 0.06, 0.12, 0.03], "other_optical_frequencies_cm-1": [76, 107, 121, 135, 146, 167, 178, 184, 206, 209, 240, 249, 258, 279, 316, 353, 377, 402, 425, 483, 516, 541, 561, 582, 614, 754, 933, 1025, 1035, 1054, 1082, 1133, 1184], "highest_polar_longitudinal_frequency_cm-1": 1242}, "ground_state": {"method": "r²SCAN+U", "program": "dft", "energy_above_hull_meV_per_atom": 5, "magnetic_order": "antiferromagnetic"}, "notes_on_the_results": {"notes": ["Of the 5.87 that the ions add to the mean permittivity, 1.12 comes from the vibration at 124 cm⁻¹ (kinetic energy 67% Ca, 17% O and 11% Co), 0.59 from that at 193 cm⁻¹ (53% O and 37% Co) and 0.55 from that at 236 cm⁻¹ (47% O, 27% Co and 21% Ca). The lowest vibration that adds 0.1 or more is at 111 cm⁻¹ (42% Ca, 31% O and 19% Co), and adds 0.55. The polar vibrations' mean frequency, weighted by what each adds and taken over inverse squares, is 177 cm⁻¹.", "The lowest optical vibration's kinetic energy is 55% Ca and 35% O, and the highest one's 59% O and 41% P.", "The structure's symmetry forbids piezoelectricity.", "A comparison in PBEsol, with a U of 3.32 eV on Co, on the crystal relaxed again, gave no result. One of its runs stopped before its end. That relaxation, and any run in PBEsol with phonons or Berry phases, count in this record's times, but not in its values.", "The remaining notes are on the crystal's structure and ground state.", "The crystal lies 5 meV per atom above another structure of this formula, one built by analogy with a form of CaCuP₂O₇, in space group P2_1/c."]}, "run_times": {"this_property": ["r²SCAN+U finite-difference Γ-point phonons with their ground state (44 atoms, 24 k-points, spin-polarised): 82 min on 16 vCPUs (Intel Xeon).", "r²SCAN+U single point with Berry-phase polarisation, 67 runs (44 atoms, 36 k-points, spin-polarised): 41 s to 2.8 min each on 16 vCPUs (Intel Xeon), summing to 1.8 h.", "HSE06 single point (44 atoms, 8 k-points, spin-polarised): 13 min on 16 vCPUs (Intel Xeon).", "HSE06 DFPT permittivity and Born charges with their ground state (44 atoms, 8 k-points, further k-points of its own for the field's response, spin-polarised): 27 min on 32 vCPUs (Intel Xeon).", "PBEsol+U single point, 3 runs (44 atoms, spin-polarised): from 21 s (24 k-points) to 62 s (96 k-points) on 16 vCPUs (Intel Xeon), summing to 1.8 min.", "PBEsol+U search for the lowest filling of the orbitals (44 atoms, 8 k-points, spin-polarised, light settings): 9.3 min on 4 vCPUs (Intel Xeon).", "PBEsol+U relaxation (44 atoms, 24 k-points, spin-polarised, 8 steps): 75 s on 16 vCPUs (Intel Xeon).", "PBEsol+U single point with band energies, 2 runs (44 atoms, 96 k-points, spin-polarised): 96 s (bands at 46 k-points) and 98 s (bands at 91 k-points) on 16 vCPUs (Intel Xeon).", "PBEsol+U DFPT Γ-point phonons, permittivity and Born charges with their ground state, unfinished (44 atoms, 18 k-points, spin-polarised): 1.9 h on 16 vCPUs (Intel Xeon).", "Together these used 102 vCPU-hours."]}}